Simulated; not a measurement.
{"formula": "Cu3NbS4", "space_group": "P-43m", "property": "self-trapping of a carrier as a small polaron", "of": {"carrier": "electron"}, "method": {"name": "r²SCAN supercell at one k-point, searched from several distortions in PBEsol, with the carrier's self-interaction avoided by taking its energy from an orbital of the distorted, neutral cell and its forces from a run with a twentieth of it", "program": "VASP 6.6.1, with our DFT code for the permittivities", "known_error": "In 34 cases in oxides and halides, of which only three were free holes, it agreed with measurement on whether a carrier traps itself."}, "notes": ["A starting distortion around a single atom was calculated for Nb and Cu, and for no other element.", "The remaining notes are on the crystal's structure and ground state.", "r²SCAN puts Cu's and Ag's filled d levels too high, so such a compound's gap is typically 0.6 to 1.1 eV too narrow, and can close."], "values": {"trapping_energy_eV": 0.0}, "structure": {"cell": {"a": 5.485}, "sites": [["Cu", "3c", 0, 0.5, 0.5], ["Nb", "1b", 0.5, 0.5, 0.5], ["S", "4e", 0.2568, 0.2568, 0.2568]], "relaxed_in": "r²SCAN", "starting_structure": "a measured one from the Crystallography Open Database"}, "ground_state": {"method": "r²SCAN", "program": "our DFT code", "energy_above_hull_meV_per_atom": 0, "magnetic_order": "none"}, "notes_on_the_results": {"notes": ["The supercell has 48 atoms, and its images lie 9.5 Å apart. In that cell, at one mean-value k-point, away from Γ, VASP relaxed two starting distortions with PBEsol, in which none bound the electron, and then the likeliest of them with r²SCAN. In r²SCAN, at that k-point, the undistorted cell's lowest empty orbital is 57% on Nb, 26% on Cu and 17% on S, counting only what lies within spheres about the atoms, which would miss much of it if it is s-like.", "No self-trapped electron was found. From the likeliest starting structure it spread too far to count as localised in both functionals, even when the forces that it exerts on the atoms were artificially increased. So the trapping energy is given as 0. A large polaron, wider than the cell, isn't ruled out."]}, "run_times": {"this_property": ["Our DFT code, r²SCAN single point (8 atoms, 54 k-points): 7 s on 4 vCPUs (AMD EPYC).", "Our DFT code, r²SCAN DFPT Γ-point phonons, permittivity and Born charges with their ground state (8 atoms, 5×5×5 k-mesh, further k-points of its own for the field's response): 19 s on 16 vCPUs (AMD EPYC).", "pydefect, finite-size charge corrections: 2 s on 4 vCPUs (AMD EPYC)."]}}